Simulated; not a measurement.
{"formula": "MnGa2Se3S", "space_group": "P1", "property": "band gap and magnetic moments under pressure", "method": {"name": "r²SCAN, from cells of slightly less and more volume with the shape and atoms relaxed, at 0 K", "program": "dft", "known_error": "In our tests of r²SCAN on nine mostly stiff crystals without moments, the gap's dE/d ln V was on average 1.0 eV from the measured one and its dE/dP 7 meV per GPa, though a soft crystal's error per GPa can be many times that, and those tests say nothing of a magnet's slopes."}, "notes": ["The remaining notes are on the crystal's structure and ground state.", "r²SCAN can choose the wrong magnetic order, or give one to a crystal that really has none."], "caution": "The crystal's structure or ground state is in some doubt; see the notes after the results.", "values": {"gap_slope_with_pressure_meV_per_GPa": 52.8, "gap_slope_with_log_volume_eV": -2.12, "least_direct_gap_slope_with_log_volume_eV": -2.54, "log_moment_slope_with_log_volume": 0.06, "hydrostatic_bulk_modulus_GPa": 40.1}, "structure": {"cell": {"a": 5.617, "b": 5.674, "c": 6.647, "alpha": 115.18, "beta": 114.21, "gamma": 90.54}, "sites": [["Mn", "1a", 0, 0, 0], ["Ga", "1a", 0.2412, 0.7315, 0.4869], ["Ga", "1a", 0.4842, 0.4854, 0.9931], ["Se", "1a", 0.104, 0.5861, 0.7231], ["Se", "1a", 0.6048, 0.1196, 0.7238], ["Se", "1a", 0.8573, 0.8676, 0.2614], ["S", "1a", 0.372, 0.3828, 0.2475]], "relaxed_in": "r²SCAN", "starting_structure": "a calculated one from the Open Quantum Materials Database"}, "ground_state": {"method": "r²SCAN", "program": "dft", "energy_above_hull_meV_per_atom": 4, "band_gap_eV": 2.16, "magnetic_order": "antiferromagnetic"}, "notes_on_the_results": {"notes": ["With 2% less and more volume (steps of 0.02 in ln V), and the shape and atoms relaxed, in the same magnetic order, the pressure changes by +0.84 and −0.77 GPa, which is a bulk modulus of 40.1 GPa. Each 1% of volume changes a by 0.39%, b by 0.38% and c by 0.28%, and the angles too.", "The r²SCAN gap changes by +41 meV when squeezed and by −44 meV when stretched, so dE/d ln V is −2.12 eV and dE/dP is 52.8 meV per GPa.", "The least direct gap changes by +49 meV when squeezed and by −53 meV when stretched, so its dE/d ln V is −2.54 eV and its dE/dP is 63.3 meV per GPa.", "The integral of the spin density's size, which is 0.71 μB per atom, changes by −0.11% when squeezed and by +0.11% when stretched, so d ln m/d ln V is 0.06.", "The remaining notes are on the crystal's structure and ground state.", "Without a U, the gap in r²SCAN of a compound with moments on an open d shell can be several times too narrow."]}, "run_times": {"this_property": ["r²SCAN relaxation in a fixed cell, 9 runs (14 atoms, 126 k-points, spin-polarised): from 86 s (2 steps) to 2.9 min (5 steps) on 16 vCPUs (AMD EPYC), summing to 20 min.", "r²SCAN single point with band energies, 3 runs (14 atoms, 126 k-points, spin-polarised): from 51 s (bands at 62 k-points) to 61 s (bands at 59 k-points) on 16 vCPUs (AMD EPYC), summing to 2.8 min.", "Together these used 6.2 vCPU-hours."]}}